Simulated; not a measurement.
{"formula": "Pd4Sb", "space_group": "I4/m", "property": "Mössbauer parameters", "of": {"nucleus": "121Sb"}, "method": {"name": "r²SCAN", "program": "dft", "known_error": "In our tests its isomer shifts missed 16 measured ones by 0.5 mm/s on average, and its quadrupole couplings missed 83 measured ones of various elements, three of them Sb's, by 10% in the median."}, "notes": ["The parameters are for atoms at rest. Velocities are for the γ ray of 37.13 keV. The coupling is eQVzz, for the ground level's tabulated quadrupole moment Q of −543 mb (Stone, IAEA, INDC(NDS)-0833, 2021).", "The isomer shift is against InSb, from the density at the nucleus by a straight line that is fitted to the measured shifts of 16 sites. In our tests that line put InSb itself at +0.47 mm/s, and not at zero. How well it ranks similar crystals hasn't been tested.", "Spin–orbit coupling is left out, which can move the gradients at and beside Sb. In our tests it moved some heavy elements' by next to nothing, and Bi's in Bi₂Se₃ by over half."], "structure": {"cell": {"a": 6.165, "c": 4.192}, "sites": [["Pd", "8h", 0.1972, 0.394, 0], ["Sb", "2a", 0, 0, 0]], "relaxed_in": "r²SCAN", "starting_structure": "a calculated one, made by putting other elements into a structure from the Materials Project or the Crystallography Open Database and relaxing it with the learned potential PET-OMat"}, "values": {"sites": {"Sb": {"isomer_shift_mm_per_s": 1.79, "quadrupole_coupling_mm_per_s": -2.74, "Vzz_1e21_V_per_m2": 6.25, "asymmetry": 0, "Vzz_axis": "along c"}}}, "ground_state": {"method": "r²SCAN", "program": "dft", "energy_above_hull_meV_per_atom": 15, "magnetic_order": "none"}, "notes_on_the_results": {"notes": ["By Löwdin's projections, Sb's valence shell holds 1.53 s and 3.23 p electrons, of which the p orbital along the axis of Vzz holds 1.06 electrons, and the two across it 1.09 each on average. These counts move charge from anions to cations, so they compare only between sites with like neighbours, and to about 0.03 electron. In our tests an imbalance of under 0.2 electron followed the gradient poorly. In a few test crystals an s electron was worth about −19 mm/s of shift, and a p electron +1.", "The remaining notes are on the crystal's structure and ground state.", "Another structure of this formula, one built by analogy with a form of LiPd₃Sb, in space group P-1, lies 8 meV per atom below the crystal."]}, "run_times": {"this_property": ["r²SCAN single point with electric field gradients (5 atoms, 5,324 k-points): 12 s on 16 vCPUs (AMD EPYC).", "r²SCAN single point with electric field gradients (5 atoms, 2,592 k-points): 28 s on 4 vCPUs (AMD EPYC).", "r²SCAN single point (5 atoms, 1,215 k-points): 20 s on 4 vCPUs (AMD EPYC).", "Together these used 6.4 vCPU-minutes."]}}